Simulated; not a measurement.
{"formula": "Na2Si2S5", "space_group": "Cmcm", "property": "dielectric response", "method": {"name": "r²SCAN perturbation theory, at 0 K", "program": "dft", "known_error": "In our tests against measurements, in r²SCAN, electronic permittivities of main-group and closed-shell compounds were typically 4% too high (65 crystals), and static ones under 20 were 4% off (85, mostly measured at room temperature)."}, "notes": ["The indices and the reflectance, at normal incidence, hold well below the gap and above the vibrations, and the polarisability is by Clausius and Mossotti's relation. A single permittivity is a mean over directions, and the single index and the reflectance follow from the mean electronic permittivity. The principal indices are listed lowest first, and the birefringence is their spread.", "Tensors have x along a and y in the plane of a and b, and a Born tensor is that of the atom at its site's listed position, with a row for each direction of the field. An element's sites are numbered in the structure's order.", "The listed frequencies are harmonic, at Γ and transverse, with each degenerate set given once. Stability away from Γ wasn't calculated.", "The remaining notes are on the crystal's structure and ground state.", "The gap in r²SCAN is typically 20 to 30% too narrow, by our tests."], "structure": {"cell": {"a": 12.756, "b": 12.696, "c": 10.43}, "sites": [["Na", "8e", 0.1515, 0, 0], ["Na", "8g", 0.1616, 0.2554, 0.25], ["Si", "8f", 0, 0.2534, 0.5842], ["Si", "8g", 0.1352, 0.5519, 0.25], ["S", "4c", 0, 0.4526, 0.25], ["S", "4c", 0, 0.8453, 0.25], ["S", "8f", 0, 0.1593, 0.0768], ["S", "8g", 0.2331, 0.9599, 0.25], ["S", "16h", 0.1396, 0.3494, 0.5819]], "relaxed_in": "r²SCAN", "starting_structure": "a measured one from the Crystallography Open Database"}, "values": {"static_permittivity": 9.12, "electronic_permittivity": 3.75, "ionic_permittivity": 5.36, "refractive_index": 1.94, "principal_refractive_indices": [1.931, 1.939, 1.941], "birefringence": 0.01, "reflectance_below_the_gap": 0.102, "electronic_polarisability_Å3_per_formula_unit": 24.1, "static_permittivity_tensor": [[10.4, 0, 0], [0, 8.28, 0], [0, 0, 8.69]], "electronic_permittivity_tensor": [[3.77, 0, 0], [0, 3.73, 0], [0, 0, 3.76]], "born_charges_e": [{"site": "Na1", "mean": 1.24, "tensor": [[1.38, 0, 0], [0, 1.25, 0.21], [0, -0.14, 1.09]]}, {"site": "Na2", "mean": 1.28, "tensor": [[1.29, -0.32, 0], [-0.2, 1.26, 0], [0, 0, 1.3]]}, {"site": "Si1", "mean": 2.29, "tensor": [[1.98, 0, 0], [0, 2.31, 0], [0, 0.27, 2.59]]}, {"site": "Si2", "mean": 2.22, "tensor": [[2.25, -0.18, 0], [-0.2, 2.2, 0], [0, 0, 2.23]]}, {"site": "S1", "mean": -1.26, "tensor": [[-1.81, 0, 0], [0, -1.33, 0], [0, 0, -0.63]]}, {"site": "S2", "mean": -1.31, "tensor": [[-0.7, 0, 0], [0, -1.28, 0], [0, 0, -1.96]]}, {"site": "S3", "mean": -1.63, "tensor": [[-1.24, 0, 0], [0, -1.63, 0.41], [0, 0.64, -2.02]]}, {"site": "S4", "mean": -1.5, "tensor": [[-1.73, -0.47, 0], [-0.43, -1.52, 0], [0, 0, -1.25]]}, {"site": "S5", "mean": -1.31, "tensor": [[-1.34, -0.39, -0.03], [-0.42, -1.28, -0.34], [0.03, -0.4, -1.32]]}], "infrared_active_frequencies_cm-1": [37, 63, 79, 80, 84, 93, 99, 100, 116, 122, 127, 136, 137, 144, 160, 164, 175, 178, 189, 203, 210, 211, 224, 225, 242, 247, 251, 271, 370, 386, 388, 388, 464, 471, 519, 534, 537, 558, 579, 602, 603, 617], "permittivity_that_each_adds": [0.24, 0.9, 0.42, 0.53, 1.04, 0.16, 0.01, 0.65, 0.0, 0.25, 0.05, 0.0, 0.02, 0.0, 0.01, 0.1, 0.19, 0.03, 0.09, 0.02, 0.0, 0.04, 0.0, 0.05, 0.03, 0.01, 0.02, 0.0, 0.0, 0.01, 0.0, 0.0, 0.0, 0.0, 0.12, 0.11, 0.08, 0.01, 0.06, 0.06, 0.04, 0.0], "other_optical_frequencies_cm-1": [27, 45, 46, 55, 58, 59, 65, 72, 74, 80, 81, 88, 88, 98, 101, 109, 109, 114, 119, 127, 131, 138, 138, 140, 149, 153, 156, 156, 160, 168, 177, 182, 188, 199, 199, 202, 211, 222, 223, 224, 229, 244, 250, 253, 267, 370, 387, 390, 392, 453, 454, 464, 469, 527, 530, 532, 534, 535, 546, 583, 594, 607, 620], "highest_polar_longitudinal_frequency_cm-1": 619}, "ground_state": {"method": "r²SCAN", "program": "dft", "energy_above_hull_meV_per_atom": 0, "magnetic_order": "none"}, "notes_on_the_results": {"notes": ["Of the 5.36 that the ions add to the mean permittivity, 1.04 comes from the vibration at 84 cm⁻¹ (kinetic energy 71% Na and 23% S), 0.90 from that at 63 cm⁻¹ (71% Na and 26% S) and 0.65 from that at 100 cm⁻¹ (66% Na and 29% S). The lowest vibration that adds 0.1 or more is at 37 cm⁻¹ (57% S, 32% Na and 12% Si), and adds 0.24. The polar vibrations' mean frequency, weighted by what each adds and taken over inverse squares, is 81 cm⁻¹.", "The lowest optical vibration's kinetic energy is 62% S, 25% Na and 13% Si, and the highest one's 66% Si and 34% S.", "The structure's symmetry forbids piezoelectricity."]}, "run_times": {"this_property": ["r²SCAN DFPT Γ-point phonons, permittivity and Born charges with their ground state (36 atoms, 16 k-points, further k-points of its own for the field's response): 2.5 min on 16 vCPUs (AMD EPYC)."]}}